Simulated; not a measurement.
{"formula": "LaMo(PO4)2", "space_group": "P-3m1", "property": "Bader charges", "method": {"name": "r²SCAN+U (U = 2.7 eV on Mo), with Bader's analysis of the density", "program": "our DFT code", "known_error": "In our tests on over 100 crystals, our DFT code's and VASP's mean charges of an element differed by 0.01 e in the median, and by about 0.3 e at most, in perchlorates, where our DFT code's match a calculation with all the electrons."}, "notes": ["A Bader charge is not an oxidation state: in a salt it's usually smaller, and in an alloy it also counts how the atoms share the space.", "Our own script averages the atoms' charges, and gives any maximum of the density on a bond between two like atoms of a non-metal or metalloid to those atoms.", "The remaining notes are on the crystal's structure and ground state.", "A non-collinear magnetic order, of which none was calculated, may be lower.", "The gap in r²SCAN+U may be too narrow, but a U on Mo or W can also open a gap in a crystal that is really a metal.", "r²SCAN+U can choose the wrong magnetic order, or give one to a crystal that really has none."], "values": {"mean_charges_e": {"La": 2.31, "Mo": 2.14, "P": 3.9, "O": -1.53}, "mean_basin_volumes_Å3": {"La": 18.3, "Mo": 13.7, "P": 2.7, "O": 15.2}}, "structure": {"cell": {"a": 5.149, "c": 7.054}, "sites": [["La", "1a", 0, 0, 0], ["Mo", "1b", 0, 0, 0.5], ["P", "2d", "1/3", "2/3", 0.2252], ["O", "2d", "1/3", "2/3", 0.0093], ["O", "6i", 0.1702, 0.8298, 0.2941]], "relaxed_in": "r²SCAN+U (U = 2.7 eV on Mo)", "starting_structure": "a calculated one from the Alexandria database"}, "ground_state": {"method": "r²SCAN+U", "program": "our DFT code", "energy_above_hull_meV_per_atom": 49, "magnetic_order": "antiferromagnetic"}, "notes_on_the_results": {"notes": ["The basins leave out 2% of the cell, where the density is under 0.001 electrons per bohr³."]}, "run_times": {"this_property": ["Our DFT code, r²SCAN+U single point with Bader charges (24 atoms, 144 k-points, spin-polarised): 42 s on 16 vCPUs (AMD EPYC)."]}}